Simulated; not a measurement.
{"formula": "AlB2", "space_group": "P6/mmm", "property": "shifts of the vibrations at Γ with pressure", "method": {"name": "harmonic modes at Γ, from force constants by perturbation theory in r²SCAN, in cells with 2% less and more volume, with the shape and atoms relaxed", "program": "The DFT code, with our own scripts for the modes and their slopes", "known_error": "In our only test on a metal, Sb, the slope was nearly twice the measured one, while in 14 insulators without moments, half of 62 measured slopes, all under 10 cm⁻¹ per GPa, were met within 0.4."}, "notes": ["A Grüneisen parameter is −d ln ν/d ln V, and a slope is that times the frequency over the bulk modulus, both at zero pressure and 0 K.", "In our tests, two codes' Grüneisen parameters differed by up to 0.15 for lines above 170 cm⁻¹, and mostly by up to 0.4 for those from 90 to 150, and none under 90 was compared.", "The k-points can move a metal's low modes far: in our tests a denser mesh raised one by half in one metal, and made a large imaginary one real in another."], "caution": "Some of these results are doubtful; see the notes after them.", "values": {"highest_mode_slope_cm-1_per_GPa": 5.5, "highest_mode_gruneisen_parameter": 1.05, "least_gruneisen_parameter_of_modes_from_50_cm-1": 1.05, "modes": [{"frequency_cm-1": 300, "symmetry": "E1u", "allowed_in": "infrared", "gruneisen_parameter": 2.92, "slope_cm-1_per_GPa": 4.7, "kinetic_energy_and_motion": "B 56%, Al 44%"}, {"frequency_cm-1": 425, "symmetry": "A2u", "allowed_in": "infrared", "gruneisen_parameter": 2.45, "slope_cm-1_per_GPa": 5.5, "kinetic_energy_and_motion": "B 56%, Al 44%"}, {"frequency_cm-1": 504, "symmetry": "B1g", "allowed_in": "neither Raman nor infrared", "gruneisen_parameter": 1.18, "slope_cm-1_per_GPa": 3.2, "kinetic_energy_and_motion": "B 100%"}, {"frequency_cm-1": 987, "symmetry": "E2g", "allowed_in": "Raman", "gruneisen_parameter": 1.05, "slope_cm-1_per_GPa": 5.5, "kinetic_energy_and_motion": "B 100%; stretches B–B"}], "bulk_modulus_GPa": 188, "percent_change_of_axes_for_1_percent_of_volume": {"a": 0.27, "c": 0.47}}, "measured": ["The measured highest Raman-active phonon that isn't an LO mode is 980 cm⁻¹, by Raman scattering (quoted by Blumberg et al., arXiv:0710.2801, 2007).", "A measured frequency includes anharmonicity, which a harmonic one leaves out, and a mode that the measurement doesn't see can lie higher.", "Measured: bulk modulus 170 GPa."], "structure": {"cell": {"a": 2.993, "c": 3.269}, "sites": [["Al", "1a", 0, 0, 0], ["B", "2d", "1/3", "2/3", 0.5]], "relaxed_in": "r²SCAN", "starting_structure": "a calculated one from the Materials Project"}, "ground_state": {"method": "r²SCAN", "program": "dft", "energy_above_hull_meV_per_atom": 18, "magnetic_order": "none"}, "notes_on_the_results": {"notes": ["If it's really a metal, free electrons largely hide the infrared lines.", "A separate calculation of its harmonic spectrum, by frozen waves, found no imaginary mode at its own wavevectors."]}, "run_times": {"this_property": ["r²SCAN relaxation in a fixed cell, 7 runs (3 atoms, 9,680 k-points, 1 step): 6 to 10 s each on 4 vCPUs (AMD EPYC), summing to 60 s.", "r²SCAN DFPT Γ-point phonons with their ground state, 3 runs (3 atoms, 9,680 k-points): 28 to 41 s each on 16 vCPUs, summing to 1.7 min.", "Together these used 32 vCPU-minutes."]}}